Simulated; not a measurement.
{"formula": "RhIr2Sn4", "space_group": "C2/m", "property": "optical response and colour of a metal", "method": {"name": "r²SCAN", "program": "dft", "known_error": "In our tests on 21 metals, its reflectance near 633 nm missed the measured one by 4 percentage points in the median, but by 19 to 28 in copper, TiN and AuAl₂, and in an earlier test by 38 in VN."}, "notes": ["The spectrum is that of independent particles, without local fields or spin–orbit coupling. The free electrons' damping isn't calculated, but taken as 0.1 eV. The transitions between bands are smeared by 0.1 eV, and their lifetimes, which would smooth peaks and dips, are left out.", "A reflectance is a flat surface's at normal incidence, and the colour is that of its mirror reflection in daylight. They and ε are means over polarisations. The film is free-standing and has that mean ε, and the sunlight is AM1.5G. The sphere is far smaller than the wavelength, and a value for a range is a mean over photon energy. The dip is the lowest clear local minimum from 390 to 750 nm, and its place is only rough.", "The lowest plasmon is taken as the first energy at which ε₁ rises through zero with an ε₂ under 2, or under 5 if that zero is sharp. The strongest peak of energy loss can lie far higher. Over 8 eV ε₁ often grazes zero, so the plasmon can be many eV wide, and another zero could have counted. Its energy hasn't been tested against measurement."], "values": {"unscreened_plasma_energy_of_free_electrons_eV": 4.16, "least_unscreened_plasma_energy_over_polarisations_eV": 2.8, "polarisation_of_plasmon_and_onset": "in the direction in which the crystal conducts best", "lowest_plasmon_eV": 15.86, "interband_onset_eV": null, "reflectance_percent": {"450 nm": 44, "550 nm": 51, "633 nm": 52, "650 nm": 52}, "permittivity_at_633_nm": {"ε1": 1.4, "ε2": 18}, "dip_in_reflectance": {"wavelength_nm": 420, "reflectance_percent": 42}, "interband_ε2": {"0.5 eV": 29, "0.75 eV": 25, "1 eV": 24, "1.25 eV": 18, "1.5 eV": 21, "2 eV": 17, "3 eV": 13, "5 eV": 9.4}, "colour_CIELAB": {"L*": 76, "a*": 0, "b*": 7, "C*": 7}, "sunlight_absorbed_by_an_opaque_piece_percent": 48, "daylight_through_a_10_nm_film_percent": 29, "width_of_hyperbolic_range_eV": 0.0, "absorption_of_a_small_sphere_in_water_um2_per_um3": {"400 to 700 nm": 15, "700 to 1350 nm": 5.7}, "mean_interband_ε2_from_800_to_2500_nm": 23}, "structure": {"cell": {"a": 12.948, "b": 3.945, "c": 6.324, "beta": 113.27}, "sites": [["Rh", "2a", 0, 0, 0], ["Ir", "4i", 0.2454, 0, 0.3022], ["Sn", "4i", 0.156, 0, 0.8283], ["Sn", "4i", 0.4033, 0, 0.7128]], "relaxed_in": "r²SCAN", "starting_structure": "a calculated one from the Alexandria database"}, "ground_state": {"method": "r²SCAN", "program": "dft", "energy_above_hull_meV_per_atom": 59, "magnetic_order": "none"}, "notes_on_the_results": {"notes": ["The free electrons' plasma energy is 4.16 eV (5.6 along b, 3.6 at 12° from c and 2.8 at 35° from a). The plasmon is given for light polarised in the direction in which the crystal conducts best. That polarisation's ε₁ first rises through zero at 1.23 eV, but with an ε₂ of 19 that is too damped to count as a plasmon. The lowest zero that is sharp, or has little loss, is the plasmon at 15.86 eV.", "For light polarised in the direction in which the crystal conducts best, the ε₂ of the transitions between bands is already over 1 at 0.3 eV, the lowest energy that is looked at, so no onset is given. A clear window, in which it stays under 1 just above the plasmon, is looked for only where the plasmon lies under 5 eV.", "At 633 nm, by axis, ε is −5.4 + 21i along b, −2.1 + 21i at 20° from c and 12 + 12i at 43° from a. Depending on the polarisation, the reflectance runs from 40 to 60%, a contrast of 19 points by the unrounded values.", "The absorption of a small sphere of it in water has no strong, clear peak between 0.5 and 5 eV, but rises to 56 μm² per μm³ by 5 eV. The sphere's plasmon needs ε₁ near −3.5 and a small ε₂.", "From 1.57 eV to 2.87 eV, ε₁ is negative for one polarisation and positive for another, and that is the widest of several such stretches. But to count as hyperbolic it has to be larger in size than ε₂ in both, and no such range is 0.05 eV wide. Within that stretch it comes nearest at 2.24 eV, where ε is −5.1 + 16i along b and 11 + 15i at 47° from a."]}, "run_times": {"this_property": ["r²SCAN single point with independent-particle optics (7 atoms, 432 k-points, 113 bands, k·p interpolation between the k-points): 2.4 min on 4 vCPUs (Intel Xeon)."]}}